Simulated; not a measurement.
{"formula": "Ba2MgGe2O7", "space_group": "P-42_1m", "property": "point defect", "of": {"defect": "F on O's site", "site": ["O", "4e", 0.3612, 0.8612, 0.7315]}, "method": {"name": "r²SCAN supercell at one k-point, searched from several starting structures in PBEsol, relaxed in VASP, given its energies by single points in our DFT code, corrected for its size, and set against HSE06's band edges", "program": "VASP 6.6.1 for the supercells' structures, with our DFT code for their energies, our DFT code for the band edges and the permittivity, and pydefect 0.10.1 for the correction", "known_error": "Twenty donors' levels were 0.15 eV from measured ones on average, but the seven deeper than 0.1 eV were 0.4 off and the worst 1.4; formation energies were 0.5 eV off for Schottky and Frenkel pairs, nearly all in halides, and a like calculation of neutral oxygen vacancies was 0.8 eV off. All those tests but the oxygen vacancies' had VASP's energies for the supercells, and not our DFT code's. The cells weren't relaxed again in our DFT code, which would usually change the energies only slightly. A capture's relaxation and emission peak are more sensitive to that."}, "notes": ["Charges from +1 to −1 were calculated, in a supercell of 48 atoms whose images lie 10.1 Å apart. There, at one mean-value k-point, away from Γ, VASP relaxed twelve defect structures with PBEsol, and then, with r²SCAN, the best at each charge that the defect held. A relaxation stops, often at its first step in the second functional, once it is predicted to gain under 4 meV more in the first or 8 meV in the second, and that gain is counted. One that runs out of steps may have up to 50 meV left. The size correction (after Kumagai and Oba) uses a static permittivity of 7.7 to 8.9 by axis. Of three sites it is on the one that is lowest at a charge of +1, by 0.03 and 0.75 eV in PBEsol. Its other charges were started only there, and on another site its levels may differ.", "The remaining notes are on the crystal's structure and ground state.", "The gap in r²SCAN is typically 20 to 30% too narrow, by our tests."], "caution": "Some of these results are doubtful; see the notes after them.", "structure": {"cell": {"a": 8.388, "c": 5.562}, "sites": [["Ba", "4e", 0.1651, 0.6651, 0.4911], ["Mg", "2a", 0, 0, 0], ["Ge", "4e", 0.3589, 0.8589, 0.0421], ["O", "2c", 0, 0.5, 0.8394], ["O", "4e", 0.3612, 0.8612, 0.7315], ["O", "8f", 0.0792, 0.1829, 0.8142]], "relaxed_in": "r²SCAN", "starting_structure": "a calculated one from the Materials Project"}, "values": {"host_band_gap_eV": 5.52, "stable_charges": [1, -1], "transition_levels": [{"charges": "+1/-1", "above_valence_band_eV": 3.97, "below_conduction_band_eV": 1.54}], "formation_energy_with_fermi_level_at_valence_band_top_eV": {"+1": -2.32, "0": 1.91, "-1": 5.62}, "formation_energy_with_fermi_level_in_mid_gap_eV": 0.44, "growth_for_these_energies": {"favours_the_defect": "most", "chemical_potentials_from_elements_at_0_K_eV": {"F": -4.23, "O": -2.81}, "in_equilibrium_with": ["elemental Ge", "solid Mg₂GeO₄ from the Materials Project", "solid BaF₂ from the Materials Project", "solid BaGe₄O₉ from the Materials Project"]}, "capture_of_a_carrier": {"charge_before": -1, "captures": "hole", "zero_phonon_line_eV": 3.71, "relaxation_energy_eV": 1.43, "mean_phonon_energy_meV": 52, "huang_rhys_factor": 27.5, "classical_barrier_to_nonradiative_capture_eV": 0.91, "emission_peak_if_radiative_eV": 2.28, "emission_width_at_300_K_eV": 0.74}}, "ground_state": {"method": "r²SCAN", "program": "our DFT code", "energy_above_hull_meV_per_atom": 0, "magnetic_order": "none"}, "notes_on_the_results": {"notes": ["Aligned by the mean electrostatic potential, HSE06's valence-band top lies 0.80 eV below r²SCAN's, and its conduction-band bottom 0.33 eV above r²SCAN's, whose gap is 4.39 eV with the supercell's settings. Unless it is said below, a deep level stays put while those edges move, so its depth changes by that edge's shift.", "The formation energies and levels are from single points in our DFT code with r²SCAN, at the same k-point, on the structures that VASP relaxed: the perfect cell's and the defect's at charges of +1, 0 and −1. The elements' energies are our DFT code's too, as the chemical potentials are. The structures, the spins, the orbitals that decide which states count and the relaxation that follows a capture are VASP's. So are r²SCAN's own gap and band edges above, and the energy by which the perfect crystal traps a carrier, which therefore compares only roughly with the energies here.", "The level (+1/−1) takes more than one electron at once (negative U), and there the charge 0 lies 0.26 eV higher.", "At a charge of +1, it has 1 Ge at 1.83 Å, where O had 1 Ge at 1.73 Å. At a charge of −1, it has 3 Ba at 2.51 to 2.59 Å, 3 O at 2.71 to 2.82 Å and 2 Ge at 2.74 to 2.95 Å, where O had 1 Ge at 1.73 Å and 1 Ba at 2.68 Å, and lies 0.9 Å off the site.", "At a charge of −1 the defect can capture a hole from the valence-band top, which frees 3.71 eV. The atoms then move, by 3.3 amu^½ Å in mass-weighted distance, and give 1.43 eV to phonons, so the emission peaks at 2.28 eV. Of that relaxation, 0.45 eV is the correction for the cell's size, mostly for the ions' polarisation beyond it. The motion and its forces are only those within the cell. By the forces that set off that motion, the phonons' mean energy is 52 meV, and so the Huang–Rhys factor is 27. That makes the band 0.64 eV wide at half its height in the cold, and 0.74 eV at 300 K. The two states' parabolas cross 0.91 eV up, which is the classical barrier to capture without light. Any error in HSE06's gap passes into these energies. This capture is at the level (0/−1), 3.71 eV above the valence-band top and 1.80 eV below the conduction-band bottom. That isn't among the levels above, since the state at a charge of 0 misses being stable by 0.26 eV where it comes nearest. In that state, with one unpaired electron and 77% of the atoms' spin on one Ge and two O, it has 1 Ge at 2.30 Å and 3 Ba at 2.64 to 2.69 Å, where O had 1 Ge at 1.73 Å and 3 Ba at 2.68 to 2.84 Å, and lies 0.5 Å off the site. Stiff modes rule the phonons' mean energy, so the Huang–Rhys factor is a lower bound. The hole is taken from its band's edge, though by this method it first traps itself in this crystal, by 0.82 eV, which would lower the zero-phonon line by as much. In our tests in GaN, this method's emission peaks were 0.15 to 0.9 eV too low.", "F₂ and O₂ are taken as no richer than at 1000 K and 1 bar, and all else is at 0 K. With the Fermi level less than 2.32 eV above the valence-band top its energy is below zero, so it would form until it had pushed the Fermi level back.", "Only the nearest neighbours are listed, so longer bonds may be left out. HSE06 often makes so wide a gap too narrow, by a few tenths of an eV or, in the widest, by over 2 eV, so levels may lie further from one edge or both than is given, and one just inside the true gap may be missed. The edges' error also passes into the formation energies of charged states, and of those with a shallow or localised carrier."]}, "run_times": {"this_property": ["Our DFT code, r²SCAN single point (24 atoms, 24 k-points): 16 s on 4 vCPUs (AMD EPYC).", "Our DFT code, HSE06 single point with band energies (24 atoms, 16 k-points, bands at 1 k-point): 65 s on 16 vCPUs (AMD EPYC).", "Our DFT code, r²SCAN single point with band energies (24 atoms, 54 k-points, bands at 4 k-points): 25 s on 4 vCPUs (AMD EPYC).", "Our DFT code, r²SCAN DFPT Γ-point phonons, permittivity and Born charges with their ground state (24 atoms, 24 k-points, further k-points of its own for the field's response): 76 s on 16 vCPUs (AMD EPYC).", "pydefect, finite-size charge corrections, 12 runs: 2 to 3 s each on 4 vCPUs (AMD EPYC), summing to 27 s.", "Our DFT code, r²SCAN single point, 4 runs (48 atoms, 1 k-point): from 15 s (charged cell) to 26 s (spin-polarised) on 4 vCPUs (Intel Xeon), summing to 81 s.", "Its runs, timed or not, include those on the perfect crystal, and any on an element, but not those behind its hull of competing phases."]}}